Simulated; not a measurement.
{"formula": "BaSeF6", "space_group": "R-3m", "property": "dielectric response", "method": {"name": "r²SCAN perturbation theory, at 0 K", "program": "dft", "known_error": "In our tests against measurements, in r²SCAN, electronic permittivities of main-group and closed-shell compounds were typically 4% too high (65 crystals)."}, "notes": ["The indices and the reflectance, at normal incidence, hold well below the gap and above the vibrations, and the polarisability is by Clausius and Mossotti's relation. A single permittivity is a mean over directions, and the single index and the reflectance follow from the mean electronic permittivity. The principal indices are listed lowest first, and the birefringence is their spread.", "Tensors have x along a and y in the plane of a and b, and a Born tensor is that of the atom at its site's listed position, with a row for each direction of the field.", "The listed frequencies are harmonic, at Γ and transverse, with each degenerate set given once, and a negative one is imaginary. Stability away from Γ wasn't calculated.", "The remaining notes are on the crystal's structure and ground state.", "The gap of a halide in r²SCAN is typically 25 to 35% too narrow, by our tests."], "caution": "Some of these results are doubtful; see the notes after them.", "structure": {"cell": {"a": 7.506, "c": 7.316}, "sites": [["Ba", "3a", 0, 0, 0], ["Se", "3b", 0, 0, 0.5], ["F", "18h", 0.1176, 0.8824, 0.6639]], "relaxed_in": "r²SCAN", "starting_structure": "a calculated one from the Alexandria database"}, "values": {"static_permittivity": null, "electronic_permittivity": 2.72, "ionic_permittivity": null, "refractive_index": 1.65, "principal_refractive_indices": [1.629, 1.629, 1.687], "birefringence": 0.057, "reflectance_below_the_gap": 0.06, "electronic_polarisability_Å3_per_formula_unit": 10.3, "static_permittivity_tensor": null, "electronic_permittivity_tensor": [[2.66, 0, 0], [0, 2.66, 0], [0, 0, 2.84]], "born_charges_e": [{"site": "Ba", "mean": 2.9, "tensor": [[2.88, 0, 0], [0, 2.88, 0], [0, 0, 2.93]]}, {"site": "Se", "mean": 4.74, "tensor": [[4.37, 0, 0], [0, 4.37, 0], [0, 0, 5.49]]}, {"site": "F", "mean": -1.27, "tensor": [[-1.59, 0.66, -0.82], [0.66, -0.83, 0.48], [-0.81, 0.47, -1.4]]}], "infrared_active_frequencies_cm-1": [-124, 41, 101, 169, 208, 334, 359], "permittivity_that_each_adds": null, "other_optical_frequencies_cm-1": [-46, 132, 200, 240, 242, 400, 550], "highest_polar_longitudinal_frequency_cm-1": 530}, "ground_state": {"method": "r²SCAN", "program": "dft", "energy_above_hull_meV_per_atom": 44, "magnetic_order": "none"}, "notes_on_the_results": {"notes": ["The static permittivity is too unsure to count as a result. A vibration at Γ is imaginary, at 124i cm⁻¹, so in r²SCAN the crystal would distort, unless zero-point motion or heat holds it. The ions' response holds only at a minimum. Moving the atoms along the vibration at 124i cm⁻¹ would lower the space group to Cm or C2, or further, depending on how its components are combined. From the electrons and the real vibrations alone, the static permittivity would be 8.81 in the plane of a and b and 142 along c, with a mean of 53.1. That leaves out a polar vibration that came out imaginary or at zero, so a real crystal's value may be far higher for a field along that vibration's dipole.", "The lowest optical vibration's kinetic energy is 93% F, and the highest one's 100% F.", "The structure's symmetry forbids piezoelectricity."]}, "run_times": {"this_property": ["r²SCAN DFPT Γ-point phonons, permittivity and Born charges with their ground state (8 atoms, 100 k-points, further k-points of its own for the field's response): 17 s on 16 vCPUs (Intel Xeon)."]}}